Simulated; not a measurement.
{"formula": "B2S2O9", "space_group": "C2", "property": "a calculation that gave no result", "of": {"calculation": "a search for hops corrected by DFT", "settings": {"ion": "O", "by": "vacancy", "directions": 1}}, "method": {"name": "a search for hops corrected by DFT, for the crystal as relaxed in r²SCAN+rVV10", "program": "UPET 0.3.1, and the DFT code"}, "notes": ["The remaining notes are on the crystal's structure and ground state.", "The gap in r²SCAN+rVV10 is typically 20 to 30% too narrow, by our tests."], "structure": {"cell": {"a": 7.769, "b": 4.151, "c": 8.459, "beta": 95.16}, "sites": [["B", "4c", 0.0019, 0, 0.8536], ["S", "4c", 0.1679, 0.4986, 0.7291], ["O", "2a", 0, 0.8552, 0], ["O", "4c", 0.0361, 0.7659, 0.7253], ["O", "4c", 0.1321, 0.2671, 0.8615], ["O", "4c", 0.166, 0.1614, 0.208], ["O", "4c", 0.1685, 0.3501, 0.5798]], "relaxed_in": "r²SCAN+rVV10", "starting_structure": "a calculated one from the Materials Project"}, "ground_state": {"method": "r²SCAN+rVV10", "program": "dft", "energy_above_hull_meV_per_atom": 0, "magnetic_order": "none"}, "notes_on_the_results": {"notes": ["No barrier is given for O by vacancies, since DFT didn't settle the vacancy in 10 steps from the learned potential's structure. The search ran in the learned potential PET-MAD, in a supercell of 52 atoms that repeats every 8.3 Å, with the crystal's lattice held. The vacancy is made by removing O²⁻, against a uniform background charge. O has covalent bonds here, so a real vacancy may take a lower charge. As the potential relaxes it in this supercell, without DFT, the vacancy is lowest at O5. It is 1.34 eV higher at O3, 1.37 eV higher at O4, 1.50 eV higher at O2 and 3.79 eV higher at O1. Energies are counted from the vacancy's lowest form, and the potential's values, in the same supercell, are in brackets. Those values and all of the potential's other figures below come from structures that the potential relaxed and DFT didn't. The vacancy's hops calculated in r²SCAN+rVV10 are one from O5 to O5, of 2.84 Å, with its saddle at 0.47 eV (4.05); one from O5 to O5, of 2.84 Å along [201], at 0.50 eV (4.06); one from O3 to O4, of 2.95 Å, at 1.74 eV (3.87); one from O3 to O4, of 2.38 Å, at 1.92 eV (3.88). DFT's steps broke off before they had settled the lowest vacancy, the saddle at 1.92 eV, the saddle at 0.47 eV and the saddle at 0.50 eV, so each of those energies is only the last step's, and is no result. The potential's own energies, on structures that it relaxed and DFT didn't, give 4.05 eV in this supercell. Taken as they stand, DFT's give a path along b at 0.47 eV. That figure comes from a run that broke down, so it is no result. In the supercell the potential has 4.05 eV for the saddle that limits its own easiest path, and on the same structures, with no atom moved, a second potential, PET-OMat, has 3.66 eV."]}, "run_times": {"this_calculation": ["The learned potential PET-MAD, relaxations and nudged elastic bands for a vacancy's hops, then single points of the smaller cell in PET-OMat (51 atoms, at least 22 paths, minima and saddles relaxed again with 311 atoms): 4.0 h on 16 vCPUs (Intel Xeon).", "The learned potential PET-MAD, finite-difference Hessian to precondition DFT's steps, 5 runs (51 atoms): 30 to 33 s each on 4 vCPUs (Intel Xeon), summing to 2.6 min.", "r²SCAN+rVV10 single point, 5 runs (51 atoms, 1 k-point, charged cell): 12 to 15 s each on 4 vCPUs (AMD EPYC), summing to 69 s.", "r²SCAN+rVV10 single point, 50 runs (51 atoms, 1 k-point, charged cell): 7 to 15 s each on 4 vCPUs (AMD EPYC), summing to 8.4 min.", "Together these used 65 vCPU-hours."]}}